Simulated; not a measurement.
{"formula": "CrZn7", "space_group": "Fm-3m", "property": "plasma frequency and Fermi velocity", "method": {"name": "r²SCAN", "program": "The DFT code and BoltzTraP2 26.3.1", "known_error": "In our tests on 28 metals, its plasma frequencies missed the measured ones by 13% in the median and were mostly too high, most of all in the magnets Fe and FeSn, at 1.7 and 2.6 times the measured."}, "notes": ["BoltzTraP2 interpolated the bands from 1521 irreducible k-points. The sums over the Fermi surface are at 300 K, without spin–orbit coupling, averaged over magnetic domains. The plasma frequency is Drude's, unscreened. All electrons are taken to have one mean free path λ, which isn't calculated. Correlations that make electrons heavier are left out.", "These are the figures of the magnetic order that is given, and can change much with that order.", "The remaining notes are on the crystal's structure and ground state.", "r²SCAN puts the magnetic metals Cr, Fe and Co too low in energy beside many of their compounds, so one that has been made can seem unstable, most of all where that element is among its competing phases.", "r²SCAN can give a metal moments that are too large, or that the real one lacks, and can choose the wrong order."], "caution": "The crystal's structure or ground state is in some doubt; see the notes after the results.", "structure": {"cell": {"a": 7.678}, "sites": [["Cr", "4a", 0, 0, 0], ["Zn", "4b", 0.5, 0.5, 0.5], ["Zn", "24d", 0, 0.25, 0.25]], "relaxed_in": "r²SCAN", "starting_structure": "a calculated one, made by putting other elements into a structure from the Materials Project or the Crystallography Open Database and relaxing it with the learned potential PET-OMat"}, "values": {"plasma_frequency_eV": 4.49, "rms_fermi_velocity_1e5_m_per_s": 6.03, "resistivity_times_mean_free_path_1e-16_ohm_m2": 16.8}, "ground_state": {"method": "r²SCAN", "program": "dft", "energy_above_hull_meV_per_atom": 41, "magnetic_order": "antiferromagnetic"}, "notes_on_the_results": {"notes": ["On their own k-mesh, these sums have 0.30 states per eV and atom at the Fermi level.", "The remaining notes are on the crystal's structure and ground state.", "In its magnetic order, a distortion strains the crystal by up to 1.9%, which is averaged out in the structure that is given."]}, "run_times": {"this_property": ["r²SCAN single point with band energies, 10 runs (16 atoms, 392 k-points, spin-polarised): from 15 s (bands at 48 k-points) to 72 s (bands at 761 k-points) on 16 vCPUs (AMD EPYC), summing to 8.3 min.", "BoltzTraP2, band interpolation and Boltzmann transport, 5 runs (16 atoms, 12 bands): from 9 s (48 irreducible k-points) to 32 s (1,521 irreducible k-points) on 4 vCPUs (AMD EPYC), summing to 82 s.", "Together these used 2.3 vCPU-hours."]}}